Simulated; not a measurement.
{"material": "monolayer HfS₂ on Re(0001)", "family": "contacts to monolayer semiconductors", "design": {"channel": "HfS2", "contact": "Re", "face": null}, "system": "monolayer HfS₂ on Re(0001)", "channel": "HfS₂", "contact": "Re", "contact_structure": "hcp", "contact_face": "(0001)", "method": "One unstrained sheet on a slab of the contact, relaxed in r²SCAN+rVV10 by our DFT code, with 0.1 eV of Gaussian smearing, from a structure that the learned potential PET-MAD had chosen and relaxed. The free sheet's HSE06 band edges, with spin–orbit shifts from r²SCAN in VASP, are placed by the electrostatic potential at the sheet's innermost atoms. The values are the cells' weighted mean.", "check_against_measurements": {"summary": "Against published spectra of 18 monolayers on clean conductors (such as those of Bruix et al.), hole barriers were 0.20 eV off (root mean square, and 0.64 at worst), and the change from one channel to another 0.13 eV off, while three monolayer transistors' electron barriers (Xing et al. and Liu et al.) were 0.16 to 0.63 eV under the calculated ones. The change from one contact to another is much less sure: in those spectra it was 0.23 eV off, no better than predicting no change (0.20), and in devices, mostly of thicker flakes that were calculated as one sheet, it was 0.34 eV off against 0.42, a gain that rests on one laboratory's series, with only 5 of 14 large calculated changes measured at half their size or more. One more measured contact gave no result, as its relaxation didn't settle. A later comparison, with one spectrum each of MoSSe, WSSe, PtTe₂, phosphorene, arsenene and PbI₂ (such as that of Sakano et al.), was worse: their hole barriers were 0.38 eV off (0.73 for phosphorene), and a change of channel 0.41 eV, against 0.73 for predicting none. Beyond those, only the dichalcogenides of Mo and W, PtSe₂, InSe and GaSe were compared. The other properties, the metallic compounds and most of the other contacts weren't.", "properties": {"electron barrier": {"bar": "missed, with an error of 0.23 eV in a change of contact in spectra, against 0.20 for predicting no change, though it met the bar in devices and, over all the spectra, for a change of channel", "least_change_taken_as_resolved": "0.45 eV"}, "hole barrier": {"bar": "missed, with an error of 0.23 eV in a change of contact in spectra, against 0.20 for predicting no change, though it met the bar in devices and, over all the spectra, for a change of channel", "least_change_taken_as_resolved": "0.45 eV"}}, "failed": {"a barrier's change between two contacts, against spectra": "an error in a change of 0.23 eV, against a bar of 0.40 and 0.20 for predicting no change, though it beat that against devices"}}, "limits": "This is an ideal, clean and static contact to an undoped sheet, unlike a metal that is evaporated straight onto one. The free sheet's edges are moved rigidly, which leaves out the contact's screening of the gap and the mixing of their states. Barriers read from transistors can be far lower. Only pure Fe, Co and Ni have spin, and no charge density wave is looked for, though a contact's free top layer can relax into one. The sheet can shift one thin slab's work function by up to about 0.3 eV.", "caution": "Some of these results are doubtful; see the notes after them.", "definitions": "The electron barrier is the sheet's conduction edge less the Fermi level, and the hole barrier the Fermi level less its valence edge. The spacing is between the two facing planes of atoms. The work of separation parts the two without letting either relax.", "free_sheet": {"structure": "1T", "lattice_A": [3.633, 3.633], "ionisation_energy_eV": 6.946, "electron_affinity_eV": 4.893}, "values": {"electron_barrier_eV": 0.286, "hole_barrier_eV": 1.767, "work_function_of_slab_underside_eV": 5.05, "vacuum_level_change_on_adding_sheet_eV": 0.016, "rigid_work_of_separation_J_per_m2": 1.354, "spacing_between_outer_planes_A": 2.245}, "cells": [{"contact_thickness": "4 planes", "contact_strains": [-0.0019, -0.0019], "area_A2": 45.73, "weight": 0.5, "values": {"electron_barrier_eV": 0.297, "hole_barrier_eV": 1.756, "work_function_of_slab_underside_eV": 5.072, "vacuum_level_change_on_adding_sheet_eV": 0.011, "rigid_work_of_separation_J_per_m2": 1.421, "spacing_between_outer_planes_A": 2.224}, "largest_force_eV_per_A": 0.008, "structure_from_learned_potential": {"cell_A": [[7.266, 0.0, 0.0], [-3.633, 6.293, 0.0], [0.0, 0.0, 25.769]], "symbols": ["Hf", "S", "S", "Hf", "S", "S", "Hf", "S", "S", "Hf", "S", "S", "Re", "Re", "Re", "Re", "Re", "Re", "Re", "Re", "Re", "Re", "Re", "Re", "Re", "Re", "Re", "Re", "Re", "Re", "Re", "Re", "Re", "Re", "Re", "Re", "Re", "Re", "Re", "Re"], "positions_A": [[0.73, -0.126, 17.315], [0.745, 1.998, 18.679], [2.596, 0.899, 15.941], [-1.042, 2.996, 17.165], [-1.074, 5.043, 18.68], [0.832, 4.05, 15.72], [4.411, -0.198, 17.327], [4.467, 1.948, 18.682], [6.196, 0.846, 15.715], [2.632, 3.024, 17.32], [2.594, 5.094, 18.769], [4.375, 4.093, 15.716], [-0.02, 0.021, 13.556], [2.596, 0.897, 13.563], [0.537, 2.73, 13.529], [-1.596, 4.489, 13.529], [5.213, 1.763, 13.528], [3.145, 3.598, 13.554], [1.028, 5.363, 13.553], [-0.519, 1.498, 11.429], [2.076, 2.397, 11.429], [0.0, 4.195, 11.429], [-2.076, 5.993, 11.429], [4.671, 3.296, 11.429], [2.595, 5.094, 11.429], [4.152, 0.599, 11.429], [0.0, 0.0, 9.121], [2.595, 0.899, 9.121], [0.519, 2.697, 9.121], [-1.557, 4.495, 9.121], [5.19, 1.798, 9.121], [3.114, 3.596, 9.121], [1.038, 5.394, 9.121], [-0.519, 1.498, 7.0], [2.076, 2.397, 7.0], [0.0, 4.195, 7.0], [-2.076, 5.993, 7.0], [4.671, 3.296, 7.0], [2.595, 5.094, 7.0], [4.152, 0.599, 7.0]]}, "structure_after_dft": {"cell_A": [[7.266, 0.0, 0.0], [-3.633, 6.293, 0.0], [0.0, 0.0, 25.769]], "symbols": ["Hf", "S", "S", "Hf", "S", "S", "Hf", "S", "S", "Hf", "S", "S", "Re", "Re", "Re", "Re", "Re", "Re", "Re", "Re", "Re", "Re", "Re", "Re", "Re", "Re", "Re", "Re", "Re", "Re", "Re", "Re", "Re", "Re", "Re", "Re", "Re", "Re", "Re", "Re"], "positions_A": [[0.748, -0.12, 17.315], [0.721, 2.016, 18.621], [2.596, 0.898, 15.923], [-1.038, 2.996, 17.005], [-1.068, 5.01, 18.621], [0.875, 4.085, 15.703], [4.402, -0.192, 17.315], [4.5, 1.964, 18.621], [6.215, 0.795, 15.703], [2.637, 3.008, 17.314], [2.596, 5.094, 18.755], [4.33, 4.108, 15.703], [-0.004, 0.022, 13.539], [2.595, 0.899, 13.521], [0.527, 2.736, 13.533], [-1.595, 4.482, 13.532], [5.221, 1.772, 13.533], [3.136, 3.589, 13.539], [1.021, 5.379, 13.54], [-0.519, 1.498, 11.448], [2.076, 2.397, 11.448], [0.0, 4.195, 11.448], [-2.076, 5.993, 11.448], [4.671, 3.296, 11.448], [2.595, 5.094, 11.448], [4.152, 0.599, 11.448], [0.0, 0.0, 9.109], [2.595, 0.899, 9.109], [0.519, 2.697, 9.109], [-1.557, 4.495, 9.109], [5.19, 1.798, 9.109], [3.114, 3.596, 9.109], [1.038, 5.394, 9.109], [-0.519, 1.498, 7.027], [2.076, 2.397, 7.027], [0.0, 4.195, 7.027], [-2.076, 5.993, 7.027], [4.671, 3.296, 7.027], [2.595, 5.094, 7.027], [4.152, 0.599, 7.027]]}}, {"contact_thickness": "5 planes", "contact_strains": [-0.0019, -0.0019], "area_A2": 45.73, "weight": 0.5, "values": {"electron_barrier_eV": 0.275, "hole_barrier_eV": 1.778, "work_function_of_slab_underside_eV": 5.028, "vacuum_level_change_on_adding_sheet_eV": 0.022, "rigid_work_of_separation_J_per_m2": 1.287, "spacing_between_outer_planes_A": 2.265}, "largest_force_eV_per_A": 0.011, "structure_from_learned_potential": {"cell_A": [[7.266, 0.0, 0.0], [-3.633, 6.293, 0.0], [0.0, 0.0, 28.022]], "symbols": ["Hf", "S", "S", "Hf", "S", "S", "Hf", "S", "S", "Hf", "S", "S", "Re", "Re", "Re", "Re", "Re", "Re", "Re", "Re", "Re", "Re", "Re", "Re", "Re", "Re", "Re", "Re", "Re", "Re", "Re", "Re", "Re", "Re", "Re", "Re", "Re", "Re", "Re", "Re", "Re", "Re", "Re", "Re", "Re", "Re", "Re"], "positions_A": [[-0.262, 0.698, 19.579], [-0.208, 2.843, 20.938], [1.524, 1.744, 17.971], [-2.042, 3.918, 19.573], [-2.08, 5.988, 21.022], [-0.296, 4.986, 17.972], [3.324, 0.768, 19.57], [3.34, 2.891, 20.936], [5.188, 1.794, 18.191], [1.551, 3.892, 19.426], [1.521, 5.94, 20.936], [3.424, 4.945, 17.975], [-0.012, -0.033, 15.798], [2.574, 0.92, 15.801], [0.539, 2.661, 15.772], [-1.527, 4.497, 15.799], [5.19, 1.795, 15.809], [3.132, 3.629, 15.773], [0.998, 5.388, 15.772], [-0.519, 1.498, 13.67], [2.076, 2.397, 13.67], [0.0, 4.195, 13.67], [-2.076, 5.993, 13.67], [4.671, 3.296, 13.67], [2.595, 5.094, 13.67], [4.152, 0.599, 13.67], [0.0, 0.0, 11.397], [2.595, 0.899, 11.397], [0.519, 2.697, 11.397], [-1.557, 4.495, 11.397], [5.19, 1.798, 11.397], [3.114, 3.596, 11.397], [1.038, 5.394, 11.397], [-0.519, 1.498, 9.128], [2.076, 2.397, 9.128], [0.0, 4.195, 9.128], [-2.076, 5.993, 9.128], [4.671, 3.296, 9.128], [2.595, 5.094, 9.128], [4.152, 0.599, 9.128], [0.0, 0.0, 7.0], [2.595, 0.899, 7.0], [0.519, 2.697, 7.0], [-1.557, 4.495, 7.0], [5.19, 1.798, 7.0], [3.114, 3.596, 7.0], [1.038, 5.394, 7.0]]}, "structure_after_dft": {"cell_A": [[7.266, 0.0, 0.0], [-3.633, 6.293, 0.0], [0.0, 0.0, 28.022]], "symbols": ["Hf", "S", "S", "Hf", "S", "S", "Hf", "S", "S", "Hf", "S", "S", "Re", "Re", "Re", "Re", "Re", "Re", "Re", "Re", "Re", "Re", "Re", "Re", "Re", "Re", "Re", "Re", "Re", "Re", "Re", "Re", "Re", "Re", "Re", "Re", "Re", "Re", "Re", "Re", "Re", "Re", "Re", "Re", "Re", "Re", "Re"], "positions_A": [[-0.273, 0.7, 19.575], [-0.199, 2.842, 20.92], [1.537, 1.731, 17.985], [-2.036, 3.906, 19.574], [-2.079, 5.989, 21.012], [-0.309, 4.987, 17.985], [3.336, 0.776, 19.574], [3.338, 2.899, 20.92], [5.188, 1.794, 18.175], [1.554, 3.891, 19.397], [1.521, 5.933, 20.92], [3.433, 4.958, 17.985], [-0.019, -0.027, 15.78], [2.581, 0.928, 15.78], [0.55, 2.662, 15.754], [-1.524, 4.492, 15.78], [5.19, 1.798, 15.772], [3.129, 3.64, 15.754], [0.992, 5.384, 15.753], [-0.519, 1.498, 13.657], [2.076, 2.397, 13.657], [0.0, 4.195, 13.657], [-2.076, 5.993, 13.657], [4.671, 3.296, 13.657], [2.595, 5.094, 13.657], [4.152, 0.599, 13.657], [0.0, 0.0, 11.391], [2.595, 0.899, 11.391], [0.519, 2.697, 11.391], [-1.557, 4.495, 11.391], [5.19, 1.798, 11.391], [3.114, 3.596, 11.391], [1.038, 5.394, 11.391], [-0.519, 1.498, 9.138], [2.076, 2.397, 9.138], [0.0, 4.195, 9.138], [-2.076, 5.993, 9.138], [4.671, 3.296, 9.138], [2.595, 5.094, 9.138], [4.152, 0.599, 9.138], [0.0, 0.0, 7.022], [2.595, 0.899, 7.022], [0.519, 2.697, 7.022], [-1.557, 4.495, 7.022], [5.19, 1.798, 7.022], [3.114, 3.596, 7.022], [1.038, 5.394, 7.022]]}}], "notes_on_the_results": {"notes": ["in the slab's own method the sheet's conduction edge lies at +0.10 eV from the Fermi level, so with 0.1 eV of smearing electrons enter that band and hold the Fermi level there; the electron barrier uses HSE06's edge with its spin–orbit shift, which lies at +0.19 eV from that one", "the sheet is chemically bound, by over 1 J/m², so mixed states may lie in its gap, and the barriers only say where the free sheet's edges would lie"]}, "run_times": ["starting structure from the learned potential PET-MAD, 2 runs (40 to 47 atoms): 25 to 44 s each on 16 vCPUs (AMD EPYC, Intel Xeon).", "r²SCAN+rVV10 relaxation in our DFT code, 2 runs (40 to 47 atoms): 173 to 257 s each on 16 vCPUs (Intel Xeon).", "r²SCAN+rVV10 single point in our DFT code, 2 runs (40 to 47 atoms): 129 to 169 s each on 16 vCPUs (Intel Xeon).", "r²SCAN+rVV10 single points on the whole and its two parts in our DFT code, 2 runs (40 to 47 atoms): 70 to 85 s each on 16 vCPUs (AMD EPYC, Intel Xeon)."]}